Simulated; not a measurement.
{"formula": "Tl6SI4", "space_group": "P4/mnc", "property": "dielectric response", "method": {"name": "r²SCAN perturbation theory for the field, and r²SCAN+rVV10 finite displacements for the vibrations, at 0 K", "program": "dft", "known_error": "In our tests against measurements, in r²SCAN, electronic permittivities of main-group and closed-shell compounds were typically 4% too high (65 crystals), and static ones under 20 were 4% off (85, mostly measured at room temperature)."}, "notes": ["The indices and the reflectance, at normal incidence, hold well below the gap and above the vibrations, and the polarisability is by Clausius and Mossotti's relation. A single permittivity is a mean over directions, and the single index and the reflectance follow from the mean electronic permittivity. The principal indices are listed lowest first, and the birefringence is their spread.", "Tensors have x along a and y in the plane of a and b, and a Born tensor is that of the atom at its site's listed position, with a row for each direction of the field. An element's sites are numbered in the structure's order.", "The listed frequencies are harmonic, at Γ and transverse, with each degenerate set given once. Stability away from Γ wasn't calculated.", "The values leave out spin–orbit coupling.", "The remaining notes are on the crystal's structure and ground state.", "Without spin–orbit coupling, the gap in r²SCAN+rVV10 of a halide of Tl or Pb is typically about 10% too narrow.", "With spin–orbit coupling a gap in r²SCAN+rVV10 is usually too narrow, so it needn't be nearer the real one than the gap without."], "caution": "Some of these results are doubtful; see the notes after them.", "structure": {"cell": {"a": 9.123, "c": 9.635}, "sites": [["Tl", "4e", 0, 0, 0.2999], ["Tl", "8h", 0.1086, 0.3106, 0], ["S", "2a", 0, 0, 0], ["I", "8g", 0.1623, 0.6623, 0.25]], "relaxed_in": "r²SCAN+rVV10", "starting_structure": "a measured one from the Crystallography Open Database"}, "values": {"static_permittivity": 17.7, "electronic_permittivity": 6.66, "ionic_permittivity": 11.0, "refractive_index": 2.58, "principal_refractive_indices": [2.554, 2.554, 2.634], "birefringence": 0.08, "reflectance_below_the_gap": 0.195, "electronic_polarisability_Å3_per_formula_unit": 62.6, "static_permittivity_tensor": [[17.8, 0, 0], [0, 17.8, 0], [0, 0, 17.4]], "electronic_permittivity_tensor": [[6.52, 0, 0], [0, 6.52, 0], [0, 0, 6.94]], "born_charges_e": [{"site": "Tl1", "mean": 1.96, "tensor": [[1.96, -0.1, 0], [0.1, 1.96, 0], [0, 0, 1.96]]}, {"site": "Tl2", "mean": 2.02, "tensor": [[1.86, -0.05, 0], [0.04, 2.08, 0], [0, 0, 2.1]]}, {"site": "S", "mean": -3.53, "tensor": [[-3.26, 0.17, 0], [-0.17, -3.26, 0], [0, 0, -4.07]]}, {"site": "I", "mean": -2.11, "tensor": [[-2.14, 0.36, -0.39], [0.36, -2.14, 0.39], [-0.43, 0.43, -2.06]]}], "infrared_active_frequencies_cm-1": [18, 31, 35, 37, 40, 52, 57, 59, 64, 75, 75, 160, 162, 175], "permittivity_that_each_adds": [0.03, 0.01, 0.81, 0.12, 0.05, 1.03, 0.33, 1.76, 3.12, 1.19, 0.93, 0.89, 0.07, 0.67], "other_optical_frequencies_cm-1": [13, 28, 28, 31, 32, 34, 37, 40, 40, 41, 45, 45, 50, 50, 57, 57, 59, 59, 60, 65, 66, 68, 68, 73, 74, 75, 75, 77, 78, 82, 88, 179], "highest_polar_longitudinal_frequency_cm-1": 203}, "ground_state": {"method": "r²SCAN+rVV10", "program": "dft", "energy_above_hull_meV_per_atom": 0, "magnetic_order": "none"}, "notes_on_the_results": {"notes": ["Of the 11.0 that the ions add to the mean permittivity, 3.12 comes from the vibration at 64 cm⁻¹ (kinetic energy 52% I and 48% Tl), 1.76 from that at 59 cm⁻¹ (69% I and 31% Tl) and 1.19 from that at 75 cm⁻¹ (89% I). The lowest vibration that adds 0.1 or more is at 35 cm⁻¹ (91% Tl), and adds 0.81. The polar vibrations' mean frequency, weighted by what each adds and taken over inverse squares, is 61 cm⁻¹.", "The lowest optical vibration's kinetic energy is 57% Tl and 43% I, and the highest one's 95% S.", "The lowest frequency is too near zero to tell whether the crystal would distort, since for such a vibration a real one under 20 cm⁻¹ can't be told from an imaginary one.", "The structure's symmetry forbids piezoelectricity.", "The remaining notes are on the crystal's structure and ground state.", "The ground state's band edges weren't searched for again with spin–orbit coupling, so its gap with that may be too wide."]}, "run_times": {"this_property": ["r²SCAN+rVV10 finite-difference Γ-point phonons with their ground state (22 atoms, 3×3×3 k-mesh): 2.5 min on 16 vCPUs (AMD EPYC).", "r²SCAN DFPT permittivity and Born charges with their ground state (22 atoms, 3×3×3 k-mesh, 4×4×4 k-mesh for the density and further k-points of its own for the field's response): 6.7 min on 16 vCPUs (Intel Xeon).", "Together these used 2.5 vCPU-hours."]}}